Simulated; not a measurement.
{"formula": "Y3Ag3TiSe8", "space_group": "R-3m", "property": "band gap", "method": {"name": "HSE06, without phonons or spin–orbit coupling, but for the values that name the coupling", "program": "dft", "known_error": "In our tests on nine compounds of Cu with an early transition metal, HSE06 was usually too wide, by 0.3 eV on average, and in two such oxides of Ag it was within 0.25."}, "notes": ["The change that spin–orbit coupling makes to the gap is from HSE06 made self-consistent with it.", "Coordinates of k are in the reciprocal axes of the conventional cell."], "structure": {"cell": {"a": 8.063, "c": 19.621}, "sites": [["Ag", "9d", 0.5, 0, 0.5], ["Y", "9e", 0.5, 0, 0], ["Ti", "3a", 0, 0, 0], ["Se", "6c", 0, 0, 0.2502], ["Se", "18h", 0.1537, 0.8463, 0.0767]], "relaxed_in": "r²SCAN+rVV10", "starting_structure": "a calculated one from the Alexandria database"}, "values": {"band_gap_eV": 1.38, "gap_type": "direct", "valence_top_at": "zone-boundary point k = (0, 0, 1.5)", "conduction_bottom_at": "zone-boundary point k = (0, 0, 1.5)", "least_direct_gap_eV": 1.38, "band_gap_with_spin_orbit_eV": 1.26, "least_direct_gap_with_spin_orbit_eV": 1.26}, "ground_state": {"method": "r²SCAN+rVV10", "program": "dft", "energy_above_hull_meV_per_atom": 77, "band_gap_eV": 0.71, "magnetic_order": "none"}, "notes_on_the_results": {"notes": ["The conduction bands are as low at the zone-boundary point k = (0, 0.5, 1), to within 0.01 eV."]}, "run_times": {"this_property": ["HSE06 single point with band energies, 2 runs (15 atoms, bands at 4 k-points): 25 s (16 k-points) and 64 s (50 k-points) on 16 vCPUs (AMD EPYC).", "r²SCAN+SOC single point with band energies (15 atoms, 3×3×3 k-mesh, with a search for the band edges over many further k-points): 12 s on 16 vCPUs (AMD EPYC).", "HSE06+SOC single point with band energies (15 atoms, 16 k-points, bands at 1 k-point): 93 s on 32 vCPUs (AMD EPYC).", "r²SCAN single point, 2 runs (15 atoms): 10 s (3×3×3 k-mesh) and 22 s (5×5×5 k-mesh) on 4 vCPUs (AMD EPYC).", "r²SCAN single point with band energies, 2 runs (15 atoms, 4×4×4 k-mesh): 13 s (bands at 62 k-points) and 14 s (bands at 60 k-points) on 16 vCPUs (AMD EPYC).", "Together these used 86 vCPU-minutes."]}}